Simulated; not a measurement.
{"formula": "PdZn2Al6", "space_group": "Immm", "property": "orbital make-up of the electronic states", "method": {"name": "r²SCAN, with Löwdin's projections of the states", "program": "our DFT code", "known_error": "In our tests on 61 crystals, our DFT code and VASP agreed within 0.05 eV on a centre and 1 point on a share nine times in ten, but another choice of orbitals often changes a share by 10 to 60% of itself, and typically moves a centre by 0.1 eV, or by 0.3 for an early metal's d and 0.7 for a metal's p."}, "notes": ["Our DFT code projects the states on free atoms' orbitals, made orthogonal by Löwdin's method, and our own script averages over energy, so counts and shares are approximate.", "A shell's centre is the mean energy of the middle 80% of its filled states, over all its element's atoms, and its marks are the means around their 10% and 90% points. Its count includes its share of the bonds, so a formally empty shell has one too.", "In our tests against measurement (in arXiv:1505.05245 and arXiv:2007.11150), r²SCAN put the d states of Zn and Cd 1.6 to 3.2 eV too high.", "Energies are from the Fermi level, and states are counted down to −12 eV, or −17 for Zn 3d and Al 3p. A shell may have gaps between its marks, so its centre is a mean and needn't be a level. Weight in a distant band can pull a mark far out, and the centre too.", "Densities of states are of both spins, and are converged to about 5%, except beside narrow peaks and in dips. Those at the Fermi level are averaged over about 0.1 eV, so beside a steep edge they take in its tail.", "The rest of the states lies in shells that aren't named, such as most elements' outer s, or in no orbital, as between the atoms. Most metals' empty p shells aren't projected on, so their neighbours' counts and shares take in part of that weight."], "values": {"filled_shells": {"Pd 4d": {"electrons_per_atom": 9.3, "centre_eV": -4.67, "lower_mark_eV": -5.8, "upper_mark_eV": -3.2}, "Zn 3d": {"electrons_per_atom": 9.9, "centre_eV": -8.2, "lower_mark_eV": -8.4, "upper_mark_eV": -8.0}, "Al 3p": {"electrons_per_atom": 2.3, "centre_eV": -3.64, "lower_mark_eV": -8.0, "upper_mark_eV": -0.7}}, "states_at_the_fermi_level_per_eV_per_atom": 0.26, "mean_states_per_eV_per_atom_in_ranges_from_the_fermi_level": {"−1.5 to 0 eV": 0.31, "−0.3 to 0 eV": 0.27, "0 to 0.3 eV": 0.24, "0 to 1.5 eV": 0.24}, "shares_at_the_fermi_level_percent": {"Al 3p": 71, "Pd 4d": 3, "Zn 3d": 1, "the rest": 25}, "states_at_the_fermi_level_per_eV_per_atom_of_its_element": {"Pd 4d": 0.063, "Zn 3d": 0.011, "Al 3p": 0.27}}, "structure": {"cell": {"a": 4.169, "b": 5.902, "c": 12.537}, "sites": [["Pd", "2a", 0, 0, 0], ["Zn", "4i", 0, 0, 0.3325], ["Al", "4h", 0, 0.2525, 0.5], ["Al", "8l", 0, 0.248, 0.1645]], "relaxed_in": "r²SCAN", "starting_structure": "a guess, made by putting other elements into another crystal's structure, and relaxing or resizing it with learned potentials"}, "ground_state": {"method": "r²SCAN", "program": "our DFT code", "energy_above_hull_meV_per_atom": 0, "magnetic_order": "none"}, "notes_on_the_results": {"notes": ["Within 1.5 eV of the Fermi level the density of states, per eV and atom and averaged over about 0.1 eV, is highest (0.37) at the lower end of that range. Within 1.5 eV of the Fermi level it is lowest (0.21) at +0.50 eV."]}, "run_times": {"this_property": ["Our DFT code, r²SCAN single point with density of states (9 atoms, 9×9×9 k-mesh, 17×17×17 k-mesh for the density of states): 30 s on 16 vCPUs (AMD EPYC)."]}}